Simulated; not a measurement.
{"formula": "NiAu4Zn2", "space_group": "I4/mmm", "property": "optical response and colour of a metal", "method": {"name": "r²SCAN", "program": "dft", "known_error": "In our tests on 21 metals, its reflectance near 633 nm missed the measured one by 4 percentage points in the median, but by 19 to 28 in copper, TiN and AuAl₂, and in an earlier test by 38 in VN."}, "notes": ["The spectrum is that of independent particles, without local fields or spin–orbit coupling. The free electrons' damping isn't calculated, but taken as 0.1 eV. The transitions between bands are smeared by 0.1 eV, and their lifetimes, which would smooth peaks and dips, are left out.", "A reflectance is a flat surface's at normal incidence, and the colour is that of its mirror reflection in daylight. They and ε are means over polarisations. The film is free-standing and has that mean ε, and the sunlight is AM1.5G. The sphere is far smaller than the wavelength, and a value for a range is a mean over photon energy.", "r²SCAN puts the filled d bands of Au too high, so any transitions from them begin too low, in a true metal by some tenths of an eV.", "The lowest plasmon is taken as the first energy at which ε₁ rises through zero with an ε₂ under 2, or under 5 if that zero is sharp."], "structure": {"cell": {"a": 5.533, "c": 7.512}, "sites": [["Ni", "2a", 0, 0, 0], ["Au", "8f", 0.25, 0.25, 0.25], ["Zn", "4c", 0, 0.5, 0]], "relaxed_in": "r²SCAN", "starting_structure": "a calculated one from the Alexandria database"}, "values": {"unscreened_plasma_energy_of_free_electrons_eV": 3.6, "least_unscreened_plasma_energy_over_polarisations_eV": 3.08, "polarisation_of_plasmon_and_onset": "across c", "lowest_plasmon_eV": null, "interband_onset_eV": null, "reflectance_percent": {"450 nm": 62, "550 nm": 71, "633 nm": 71, "650 nm": 71}, "permittivity_at_633_nm": {"ε1": -17, "ε2": 26}, "interband_ε2": {"0.5 eV": 76, "0.75 eV": 96, "1 eV": 84, "1.25 eV": 41, "1.5 eV": 34, "2 eV": 25, "3 eV": 10, "5 eV": 5.6}, "plasmonic_quality_−ε1/ε2_at_633_nm": 0.63, "colour_CIELAB": {"L*": 87, "a*": 0, "b*": 6, "C*": 6}, "sunlight_absorbed_by_an_opaque_piece_percent": 30, "daylight_through_a_10_nm_film_percent": 21, "width_of_hyperbolic_range_eV": 0.0, "absorption_of_a_small_sphere_in_water_um2_per_um3": {"400 to 700 nm": 15, "700 to 1350 nm": 3.2}, "mean_interband_ε2_from_800_to_2500_nm": 67}, "ground_state": {"method": "r²SCAN", "program": "dft", "energy_above_hull_meV_per_atom": 23, "magnetic_order": "none"}, "notes_on_the_results": {"notes": ["The free electrons' plasma energy is 3.60 eV (3.8 across c and 3.1 along c). The plasmon is given for light polarised across c, where the crystal conducts best. That polarisation's ε₁ first rises through zero at 0.39 eV, but with an ε₂ of 116 that is too damped to count as a plasmon. That polarisation has no plasmon up to 23 eV.", "Up to 8 eV, the mean ε₂ of the transitions between bands has a local peak of 96 at 0.8 eV. For light polarised across c, the ε₂ of the transitions between bands is already over 1 at 0.3 eV, the lowest energy that is looked at, so no onset is given.", "The absorption of a small sphere of it in water has no strong, clear peak between 0.5 and 5 eV, but rises to 84 μm² per μm³ by 5 eV. The sphere's plasmon needs ε₁ near −3.5 and a small ε₂.", "From 0.73 eV to 0.99 eV, ε₁ is negative for one polarisation and positive for another. But to count as hyperbolic it has to be larger in size than ε₂ in both, and no such range is 0.05 eV wide. Within that stretch it comes nearest at 0.92 eV, where ε is −21 + 82i across c and 27 + 110i along c."]}, "run_times": {"this_property": ["r²SCAN single point with independent-particle optics (7 atoms, 8×8×8 k-mesh, 100 bands, k·p interpolation between the k-points): 50 s on 4 vCPUs (AMD EPYC)."]}}